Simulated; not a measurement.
{"formula": "Al2(CN2)3", "space_group": "R-3c", "property": "quasiparticle band gap", "method": {"name": "G₀W₀ from r²SCAN, without phonons or spin–orbit coupling", "program": "dft", "known_error": "In our tests on 44 semiconductors without heavy atoms, none an oxide, G₀W₀ from r²SCAN missed the measured band gap by 0.15 eV on average, and was more often too wide."}, "notes": ["Excitons absorb light below this gap: by some tens of meV in a covalent semiconductor, by up to several tenths of an eV in an oxide, and by 1 to 4 eV where molecular ions or separate groups, such as NO₂⁻ or VO₄³⁻, hold them.", "The DFT code gives the quasiparticle levels, and our own scripts extrapolate them in plane waves and k-points and interpolate them onto a denser mesh of k-points.", "Coordinates of k are in the reciprocal axes of the conventional cell."], "values": {"band_gap_eV": 5.55, "gap_type": "indirect, but nearly direct", "valence_top_at": "near k = (0.07, 0.07, 0)", "conduction_bottom_at": "Γ", "least_direct_gap_eV": 5.58, "least_direct_gap_at": "Γ", "numerical_error_eV": 0.07, "quasiparticle_weight_at_valence_top": 0.8, "quasiparticle_weight_at_conduction_bottom": 0.83, "gap_between_the_same_states_in_r²SCAN_eV": 3.41, "gap_between_the_same_states_with_bare_exchange_eV": 11.2}, "structure": {"cell": {"a": 5.429, "c": 27.472}, "sites": [["Al", "12c", 0, 0, 0.1652], ["C", "18e", 0.3137, 0, 0.25], ["N", "36f", 0.001, 0.3874, 0.54]], "relaxed_in": "r²SCAN", "starting_structure": "a calculated one from the Alexandria database"}, "ground_state": {"method": "r²SCAN", "program": "dft", "energy_above_hull_meV_per_atom": 70, "band_gap_eV": 3.41, "magnetic_order": "none"}, "notes_on_the_results": {"notes": ["At their nearest, the two edges' k-points lie 0.16 Å⁻¹ apart.", "On 32 k-points, with the screening and the empty bands cut off at 100 eV, G₀W₀'s gap is an unconverged 5.26 eV. Extrapolating the mesh, from 16 and 32 points, changes that by 0.00 eV. Extrapolating the basis, by runs with harder PAW files and cutoffs of up to 260 eV on a coarser mesh, and by a remainder that is fitted to higher cutoffs in small cells, changes it by +0.29 eV. An edge lies between the mesh's points, where the correction is interpolated. The numerical error is about ±0.07 eV, mostly from the basis."]}, "run_times": {"this_property": ["G₀W₀@r²SCAN quasiparticle energies with their ground state, 5 runs (22 atoms): from 7 s (4 k-points, 579 bands, 100 eV screening cutoff) to 27 s (32 k-points, 579 bands, 100 eV screening cutoff) on 4 vCPUs (AMD EPYC), summing to 78 s.", "G₀W₀@r²SCAN quasiparticle energies with their ground state (22 atoms, 4 k-points, 2,289 bands, 260 eV screening cutoff): 22 s on 16 vCPUs (AMD EPYC).", "Together these used 11 vCPU-minutes."]}}